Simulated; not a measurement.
{"formula": "InNb2F11", "space_group": "Ibam", "property": "infrared spectrum", "method": {"name": "r²SCAN, from the harmonic vibrations at Γ and the Born charges", "program": "dft", "known_error": "In our tests of r²SCAN on 200 measured infrared and Raman lines of 41 crystals, half of the frequencies were within 1.6% and nine in ten within 7%, soft ones worst, but no intensity was compared with a measurement."}, "notes": ["By symmetry, the optical modes are 10Ag + 11B1g + 9B2g + 9B3g, seen in Raman spectra alone; 9B1u + 12B2u + 12B3u, seen in infrared spectra alone; and 9Au, seen in neither.", "Only a few kinds of bond are examined in naming a mode's motion, so it may also stretch others.", "The lines are at their harmonic, transverse frequencies, and a negative one is imaginary. Stability away from Γ wasn't calculated. Intensities are areas, averaged over directions and for a mole of the formula as it's written. A relative one has the largest as 100, and is null where symmetry forbids the line. Brackets give the direction of the field that is absorbed. Only the main shares of the kinetic energy are given.", "The remaining notes are on the crystal's structure and ground state.", "The gap of a halide in r²SCAN is typically 25 to 35% too narrow, by our tests."], "caution": "Some of these results are doubtful; see the notes after them.", "structure": {"cell": {"a": 7.96, "b": 10.23, "c": 12.446}, "sites": [["In", "4a", 0, 0, 0.25], ["Nb", "8j", 0.1107, 0.3153, 0], ["F", "4d", 0.5, 0, 0], ["F", "8j", 0.1316, 0.7094, 0], ["F", "16k", 0.1007, 0.1825, 0.1058], ["F", "16k", 0.2351, 0.4018, 0.1074]], "relaxed_in": "r²SCAN", "starting_structure": "a calculated one from the Alexandria database"}, "values": {"infrared_active_lines": 33, "strongest_line_cm-1": null, "as_calculated_for_the_unstable_structure": {"strongest_line_cm-1": 624, "its_intensity_km_per_mol": 1361, "total_intensity_km_per_mol": 5811, "highest_polar_longitudinal_frequency_cm-1": 709, "lines": [{"frequency_cm-1": -30, "symmetry": "B1u (∥ c)", "relative_intensity": 0, "raman_active": false, "kinetic_energy": "F 100%"}, {"frequency_cm-1": -18, "symmetry": "B2g", "relative_intensity": null, "raman_active": true, "kinetic_energy": "F 66%, Nb 32%"}, {"frequency_cm-1": 22, "symmetry": "B3g", "relative_intensity": null, "raman_active": true, "kinetic_energy": "F 99%"}, {"frequency_cm-1": 33, "symmetry": "B2g", "relative_intensity": null, "raman_active": true, "kinetic_energy": "F 85%"}, {"frequency_cm-1": 35, "symmetry": "Au", "relative_intensity": null, "raman_active": false, "kinetic_energy": "F 87%"}, {"frequency_cm-1": 36, "symmetry": "B3u (∥ a)", "relative_intensity": 1, "raman_active": false, "kinetic_energy": "F 98%"}, {"frequency_cm-1": 39, "symmetry": "B1g", "relative_intensity": null, "raman_active": true, "kinetic_energy": "In 97%"}, {"frequency_cm-1": 40, "symmetry": "B1u (∥ c)", "relative_intensity": 1, "raman_active": false, "kinetic_energy": "F 90%"}, {"frequency_cm-1": 42, "symmetry": "B3g", "relative_intensity": null, "raman_active": true, "kinetic_energy": "In 94%"}, {"frequency_cm-1": 45, "symmetry": "Au", "relative_intensity": null, "raman_active": false, "kinetic_energy": "F 100%"}, {"frequency_cm-1": 46, "symmetry": "B3g", "relative_intensity": null, "raman_active": true, "kinetic_energy": "F 95%"}, {"frequency_cm-1": 47, "symmetry": "B3u (∥ a)", "relative_intensity": 2, "raman_active": false, "kinetic_energy": "In 75%"}, {"frequency_cm-1": 48, "symmetry": "Ag", "relative_intensity": null, "raman_active": true, "kinetic_energy": "F 64%, Nb 36%"}, {"frequency_cm-1": 50, "symmetry": "B1u (∥ c)", "relative_intensity": 7, "raman_active": false, "kinetic_energy": "In 68%, F 26%"}, {"frequency_cm-1": 56, "symmetry": "Au", "relative_intensity": null, "raman_active": false, "kinetic_energy": "F 89%"}, {"frequency_cm-1": 56, "symmetry": "B2g", "relative_intensity": null, "raman_active": true, "kinetic_energy": "In 88%"}, {"frequency_cm-1": 59, "symmetry": "B2u (∥ b)", "relative_intensity": 0, "raman_active": false, "kinetic_energy": "In 63%, F 24%"}, {"frequency_cm-1": 70, "symmetry": "B2u (∥ b)", "relative_intensity": 15, "raman_active": false, "kinetic_energy": "F 83%"}, {"frequency_cm-1": 75, "symmetry": "B3u (∥ a)", "relative_intensity": 3, "raman_active": false, "kinetic_energy": "F 60%, Nb 39%"}, {"frequency_cm-1": 92, "symmetry": "B1g", "relative_intensity": null, "raman_active": true, "kinetic_energy": "F 69%, Nb 29%"}, {"frequency_cm-1": 102, "symmetry": "B3g", "relative_intensity": null, "raman_active": true, "kinetic_energy": "F 58%, Nb 41%"}, {"frequency_cm-1": 115, "symmetry": "Au", "relative_intensity": null, "raman_active": false, "kinetic_energy": "F 80%, Nb 20%"}, {"frequency_cm-1": 115, "symmetry": "Ag", "relative_intensity": null, "raman_active": true, "kinetic_energy": "F 81%, Nb 19%"}, {"frequency_cm-1": 119, "symmetry": "B2u (∥ b)", "relative_intensity": 3, "raman_active": false, "kinetic_energy": "F 54%, Nb 46%"}, {"frequency_cm-1": 149, "symmetry": "B2u (∥ b)", "relative_intensity": 11, "raman_active": false, "kinetic_energy": "F 89%"}, {"frequency_cm-1": 155, "symmetry": "B1g", "relative_intensity": null, "raman_active": true, "kinetic_energy": "F 66%, Nb 34%"}, {"frequency_cm-1": 174, "symmetry": "Ag", "relative_intensity": null, "raman_active": true, "kinetic_energy": "F 86%"}, {"frequency_cm-1": 186, "symmetry": "B2g", "relative_intensity": null, "raman_active": true, "kinetic_energy": "F 100%"}, {"frequency_cm-1": 191, "symmetry": "B3u (∥ a)", "relative_intensity": 6, "raman_active": false, "kinetic_energy": "F 83%, Nb 16%"}, {"frequency_cm-1": 193, "symmetry": "B1u (∥ c)", "relative_intensity": 1, "raman_active": false, "kinetic_energy": "F 98%"}, {"frequency_cm-1": 198, "symmetry": "B3g", "relative_intensity": null, "raman_active": true, "kinetic_energy": "F 94%"}, {"frequency_cm-1": 208, "symmetry": "B1g", "relative_intensity": null, "raman_active": true, "kinetic_energy": "F 89%"}, {"frequency_cm-1": 208, "symmetry": "B2g", "relative_intensity": null, "raman_active": true, "kinetic_energy": "F 88%"}, {"frequency_cm-1": 223, "symmetry": "B2u (∥ b)", "relative_intensity": 2, "raman_active": false, "kinetic_energy": "F 89%"}, {"frequency_cm-1": 224, "symmetry": "Ag", "relative_intensity": null, "raman_active": true, "kinetic_energy": "F 57%, Nb 43%"}, {"frequency_cm-1": 225, "symmetry": "B3u (∥ a)", "relative_intensity": 10, "raman_active": false, "kinetic_energy": "F 75%, Nb 25%"}, {"frequency_cm-1": 226, "symmetry": "B1g", "relative_intensity": null, "raman_active": true, "kinetic_energy": "F 66%, Nb 33%"}, {"frequency_cm-1": 239, "symmetry": "B1u (∥ c)", "relative_intensity": 0, "raman_active": false, "kinetic_energy": "F 100%"}, {"frequency_cm-1": 247, "symmetry": "B2g", "relative_intensity": null, "raman_active": true, "kinetic_energy": "F 98%"}, {"frequency_cm-1": 249, "symmetry": "B1g", "relative_intensity": null, "raman_active": true, "kinetic_energy": "F 88%"}, {"frequency_cm-1": 251, "symmetry": "Au", "relative_intensity": null, "raman_active": false, "kinetic_energy": "F 97%"}, {"frequency_cm-1": 259, "symmetry": "B3g", "relative_intensity": null, "raman_active": true, "kinetic_energy": "F 79%, Nb 21%"}, {"frequency_cm-1": 263, "symmetry": "Ag", "relative_intensity": null, "raman_active": true, "kinetic_energy": "F 64%, Nb 36%"}, {"frequency_cm-1": 267, "symmetry": "B2u (∥ b)", "relative_intensity": 5, "raman_active": false, "kinetic_energy": "F 89%"}, {"frequency_cm-1": 270, "symmetry": "Au", "relative_intensity": null, "raman_active": false, "kinetic_energy": "F 78%, Nb 22%"}, {"frequency_cm-1": 282, "symmetry": "B3u (∥ a)", "relative_intensity": 11, "raman_active": false, "kinetic_energy": "F 79%, Nb 21%"}, {"frequency_cm-1": 287, "symmetry": "B1u (∥ c)", "relative_intensity": 0, "raman_active": false, "kinetic_energy": "F 90%"}, {"frequency_cm-1": 292, "symmetry": "B3u (∥ a)", "relative_intensity": 10, "raman_active": false, "kinetic_energy": "F 91%"}, {"frequency_cm-1": 293, "symmetry": "B1u (∥ c)", "relative_intensity": 2, "raman_active": false, "kinetic_energy": "F 88%"}, {"frequency_cm-1": 300, "symmetry": "B2g", "relative_intensity": null, "raman_active": true, "kinetic_energy": "F 84%, Nb 16%"}, {"frequency_cm-1": 305, "symmetry": "B2u (∥ b)", "relative_intensity": 0, "raman_active": false, "kinetic_energy": "F 89%"}, {"frequency_cm-1": 308, "symmetry": "B1g", "relative_intensity": null, "raman_active": true, "kinetic_energy": "F 86%"}, {"frequency_cm-1": 314, "symmetry": "Ag", "relative_intensity": null, "raman_active": true, "kinetic_energy": "F 93%"}, {"frequency_cm-1": 324, "symmetry": "B3g", "relative_intensity": null, "raman_active": true, "kinetic_energy": "F 99%"}, {"frequency_cm-1": 331, "symmetry": "Ag", "relative_intensity": null, "raman_active": true, "kinetic_energy": "F 92%"}, {"frequency_cm-1": 335, "symmetry": "Au", "relative_intensity": null, "raman_active": false, "kinetic_energy": "F 100%"}, {"frequency_cm-1": 341, "symmetry": "B1g", "relative_intensity": null, "raman_active": true, "kinetic_energy": "F 96%"}, {"frequency_cm-1": 382, "symmetry": "B3u (∥ a)", "relative_intensity": 0, "raman_active": false, "kinetic_energy": "F 99%"}, {"frequency_cm-1": 392, "symmetry": "B2u (∥ b)", "relative_intensity": 0, "raman_active": false, "kinetic_energy": "F 98%"}, {"frequency_cm-1": 429, "symmetry": "B2u (∥ b)", "relative_intensity": 9, "raman_active": false, "kinetic_energy": "F 99%", "motion": "stretches Nb–F"}, {"frequency_cm-1": 447, "symmetry": "B3u (∥ a)", "relative_intensity": 0, "raman_active": false, "kinetic_energy": "F 99%", "motion": "stretches Nb–F"}, {"frequency_cm-1": 492, "symmetry": "Ag", "relative_intensity": null, "raman_active": true, "kinetic_energy": "F 97%", "motion": "stretches Nb–F"}, {"frequency_cm-1": 511, "symmetry": "B3u (∥ a)", "relative_intensity": 52, "raman_active": false, "kinetic_energy": "F 93%", "motion": "stretches Nb–F"}, {"frequency_cm-1": 532, "symmetry": "B1u (∥ c)", "relative_intensity": 5, "raman_active": false, "kinetic_energy": "F 99%", "motion": "stretches Nb–F"}, {"frequency_cm-1": 537, "symmetry": "B2g", "relative_intensity": null, "raman_active": true, "kinetic_energy": "F 99%", "motion": "stretches Nb–F"}, {"frequency_cm-1": 539, "symmetry": "B3g", "relative_intensity": null, "raman_active": true, "kinetic_energy": "F 100%", "motion": "stretches Nb–F"}, {"frequency_cm-1": 555, "symmetry": "B2u (∥ b)", "relative_intensity": 80, "raman_active": false, "kinetic_energy": "F 78%, Nb 22%", "motion": "stretches Nb–F"}, {"frequency_cm-1": 560, "symmetry": "B1g", "relative_intensity": null, "raman_active": true, "kinetic_energy": "F 73%, Nb 27%", "motion": "stretches Nb–F"}, {"frequency_cm-1": 574, "symmetry": "Au", "relative_intensity": null, "raman_active": false, "kinetic_energy": "F 98%", "motion": "stretches Nb–F"}, {"frequency_cm-1": 594, "symmetry": "Ag", "relative_intensity": null, "raman_active": true, "kinetic_energy": "F 70%, Nb 30%", "motion": "stretches Nb–F"}, {"frequency_cm-1": 598, "symmetry": "B3u (∥ a)", "relative_intensity": 42, "raman_active": false, "kinetic_energy": "F 72%, Nb 28%", "motion": "stretches Nb–F"}, {"frequency_cm-1": 615, "symmetry": "B3g", "relative_intensity": null, "raman_active": true, "kinetic_energy": "F 70%, Nb 30%", "motion": "stretches Nb–F"}, {"frequency_cm-1": 616, "symmetry": "Au", "relative_intensity": null, "raman_active": false, "kinetic_energy": "F 72%, Nb 28%", "motion": "stretches Nb–F"}, {"frequency_cm-1": 622, "symmetry": "B2g", "relative_intensity": null, "raman_active": true, "kinetic_energy": "F 69%, Nb 31%", "motion": "stretches Nb–F"}, {"frequency_cm-1": 623, "symmetry": "B2u (∥ b)", "relative_intensity": 38, "raman_active": false, "kinetic_energy": "F 67%, Nb 33%", "motion": "stretches Nb–F"}, {"frequency_cm-1": 624, "symmetry": "B1u (∥ c)", "relative_intensity": 100, "raman_active": false, "kinetic_energy": "F 69%, Nb 31%", "motion": "stretches Nb–F"}, {"frequency_cm-1": 625, "symmetry": "B1g", "relative_intensity": null, "raman_active": true, "kinetic_energy": "F 67%, Nb 33%", "motion": "stretches Nb–F"}, {"frequency_cm-1": 661, "symmetry": "Ag", "relative_intensity": null, "raman_active": true, "kinetic_energy": "F 95%", "motion": "stretches Nb–F"}, {"frequency_cm-1": 665, "symmetry": "B3u (∥ a)", "relative_intensity": 8, "raman_active": false, "kinetic_energy": "F 96%", "motion": "stretches Nb–F"}, {"frequency_cm-1": 673, "symmetry": "B1g", "relative_intensity": null, "raman_active": true, "kinetic_energy": "F 96%", "motion": "stretches Nb–F"}, {"frequency_cm-1": 677, "symmetry": "B2u (∥ b)", "relative_intensity": 0, "raman_active": false, "kinetic_energy": "F 100%", "motion": "stretches Nb–F"}]}}, "ground_state": {"method": "r²SCAN", "program": "dft", "energy_above_hull_meV_per_atom": 40, "magnetic_order": "none"}, "notes_on_the_results": {"notes": ["The second strongest line, at 555 cm⁻¹, is 80% as strong as the strongest, so a small error could make them change places. No line or strength counts as a value, since the structure is unstable.", "The Born charges, as means over directions and each element's atoms, are 1.96 for In, 5.38 for Nb and −1.16 for F. A line's dipole needn't follow from the mean Born charges, since their principal values run from 1.51 to 2.45 for In and from −3.32 to −0.32 for F.", "An imaginary frequency means that in r²SCAN the crystal would distort along that vibration. Moving the atoms along the vibration at 30i cm⁻¹ would lower the space group to Iba2."]}, "run_times": {"this_property": ["r²SCAN DFPT Γ-point phonons, permittivity and Born charges with their ground state (28 atoms, 45 k-points, further k-points of its own for the field's response): 75 s on 16 vCPUs (AMD EPYC)."]}}